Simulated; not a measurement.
{"formula": "Mg(VO)2(PO4)2", "space_group": "P2_1/c", "property": "electronic permittivity and Born charges", "method": {"name": "HSE06 perturbation theory, with the ions held, on the structure from r²SCAN+U (U = 1 eV on V), in its magnetic order", "program": "dft", "known_error": "In our tests of HSE06 on 15 magnetic insulators, beside four in which it gave no value or didn't finish, the electronic permittivity was typically 6% from the measured one, and no crystal's mean error was much over 10%, except in two compounds of Eu, whose values were 20 and 51% too high."}, "notes": ["The indices and the reflectance, at normal incidence, hold well below the gap and above the vibrations, and the polarisability is by Clausius and Mossotti's relation. A single permittivity is a mean over directions, and the single index and the reflectance follow from the mean electronic permittivity. The principal indices are listed lowest first, and the birefringence is their spread.", "Tensors have x along a and y in the plane of a and b, and a Born tensor is that of the atom at its site's listed position, with a row for each direction of the field. An element's sites are numbered in the structure's order.", "The structure's stability wasn't tested in HSE06.", "The remaining notes are on the crystal's structure and ground state.", "r²SCAN+U can choose the wrong magnetic order, or give one to a crystal that really has none.", "A U can give moments to a compound with one d electron that really has none, as it does the metal SrVO₃, and VO₂, whose ions really pair."], "values": {"electronic_permittivity": 3.37, "refractive_index": 1.84, "principal_refractive_indices": [1.75, 1.822, 1.932], "birefringence": 0.181, "reflectance_below_the_gap": 0.087, "electronic_polarisability_Å3_per_formula_unit": 18.0, "electronic_permittivity_tensor": [[3.4, 0, -0.16], [0, 3.06, 0], [-0.16, 0, 3.65]], "born_charges_e": [{"site": "Mg", "mean": 2.37, "tensor": [[2.15, 0.21, 0.02], [0.23, 2.43, 0.36], [-0.39, -0.41, 2.52]]}, {"site": "V", "mean": 4.42, "tensor": [[4.34, -0.02, -0.52], [-0.26, 3.46, 0.5], [-0.4, 0.46, 5.47]]}, {"site": "P", "mean": 4.32, "tensor": [[4.8, 0.24, -0.12], [0.03, 4.12, -0.03], [-0.04, -0.26, 4.04]]}, {"site": "O1", "mean": -2.06, "tensor": [[-3.17, -0.73, -0.08], [-0.66, -1.77, 0.2], [0.05, 0.09, -1.24]]}, {"site": "O2", "mean": -1.92, "tensor": [[-1.23, -0.02, -0.22], [-0.02, -2.46, 0.73], [-0.22, 0.93, -2.08]]}, {"site": "O3", "mean": -1.98, "tensor": [[-1.03, -0.19, 0.56], [-0.11, -0.93, -0.23], [0.45, 0.35, -3.97]]}, {"site": "O4", "mean": -1.96, "tensor": [[-1.09, -0.06, 0.04], [-0.01, -2.34, 1.15], [-0.03, 1.49, -2.46]]}, {"site": "O5", "mean": -2.0, "tensor": [[-3.69, -0.74, 0.32], [-0.65, -1.29, 0.09], [0.39, 0.2, -1.03]]}]}, "structure": {"cell": {"a": 6.326, "b": 7.325, "c": 7.367, "beta": 90.28}, "sites": [["Mg", "2a", 0, 0, 0], ["V", "4e", 0.2588, 0.2197, 0.6702], ["P", "4e", 0.2503, 0.6211, 0.8741], ["O", "4e", 0.0582, 0.7489, 0.382], ["O", "4e", 0.2208, 0.0051, 0.2073], ["O", "4e", 0.2318, 0.1621, 0.8857], ["O", "4e", 0.2621, 0.508, 0.0471], ["O", "4e", 0.4438, 0.744, 0.8542]], "relaxed_in": "r²SCAN+U (U = 1 eV on V)", "starting_structure": "a guess, made by putting other elements into another crystal's structure, and relaxing or resizing it with learned potentials"}, "ground_state": {"method": "r²SCAN+U", "program": "dft", "energy_above_hull_meV_per_atom": 0, "magnetic_order": "antiferromagnetic"}, "run_times": {"this_property": ["HSE06 single point (30 atoms, 16 k-points, spin-polarised): 9.0 min on 16 vCPUs (Intel Xeon).", "HSE06 DFPT permittivity and Born charges with their ground state (30 atoms, 16 k-points, further k-points of its own for the field's response, spin-polarised): 12 min on 32 vCPUs (Intel Xeon).", "Together these used 8.6 vCPU-hours."]}}